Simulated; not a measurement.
{"formula": "CsBr3", "space_group": "Pnma", "property": "Seebeck coefficient against doping and temperature", "of": {"carriers": "holes"}, "method": {"name": "Boltzmann equation at a constant relaxation time, on r²SCAN's bands with spin–orbit coupling and without rVV10", "program": "The DFT code and BoltzTraP2 26.3.1", "known_error": "In our only tests with gaps over 1 eV in r²SCAN, on three oxides and TiCoSb, whose gaps reach 2.2 eV, it fell short of all 14 measured coefficients, typically by a third. Our checks add no k-points between the lines that a note describes, so a value can occasionally be off by several times what they show, above all where many bands cross near an edge, as in a supercell."}, "notes": ["Each mass is that of one parabolic band with as many holes and the same conductivity or Seebeck coefficient.", "The values without an axis are for grains of all orientations side by side.", "While one sign of carrier conducts, the coefficient depends on how the relaxation time changes with energy, and not on its length. The second set of values has scattering in proportion to the density of states, which in doped crystals missed measurements by more, nearly always falling short, and sometimes had the wrong sign.", "The highest power factor is sought among the dopings of 10¹⁷ to 10²¹ per cm³ that give the coefficient the carriers' own sign, and leave the Fermi level within 0.5 eV of the gap.", "Doping only moves the Fermi level in the static crystal's bands, which is crude at 10²¹ per cm³. Phonon drag and polarons are left out, and whether the crystal can be so doped or so heated isn't calculated.", "The remaining notes are on the crystal's structure and ground state.", "The gap of a halide in r²SCAN+rVV10 is typically 25 to 35% too narrow, by our tests."], "values": {"net_doping_per_cm3": [1e+18, 1e+19, 1e+20, 1e+21], "seebeck_coefficient_microvolt_per_K": {"300 K": [710, 511, 314, 124], "600 K": [755, 557, 358, 156], "900 K": [775, 577, 378, 175]}, "seebeck_coefficient_with_scattering_by_density_of_states_microvolt_per_K": {"300 K": [670, 472, 276, 96], "600 K": [736, 538, 339, 142], "900 K": [765, 566, 368, 167]}, "seebeck_coefficient_by_axis_microvolt_per_K": {"a": {"300 K": [726, 527, 330, 139], "600 K": [764, 566, 367, 163], "900 K": [778, 580, 381, 176]}, "b": {"300 K": [720, 522, 323, 120], "600 K": [772, 573, 375, 178], "900 K": [816, 618, 419, 225]}, "c": {"300 K": [677, 479, 281, 83], "600 K": [727, 528, 330, 128], "900 K": [756, 558, 359, 158]}}, "conductivity_over_relaxation_time_1e18_per_ohm_m_s": {"300 K": [0.0068, 0.068, 0.67, 5.9], "600 K": [0.0048, 0.048, 0.48, 4.2], "900 K": [0.0035, 0.035, 0.35, 3.1]}, "conductivity_over_relaxation_time_by_axis_1e18_per_ohm_m_s": {"a": {"300 K": [0.013, 0.13, 1.3, 12], "600 K": [0.01, 0.1, 1.0, 9.3], "900 K": [0.0077, 0.077, 0.76, 6.9]}, "b": {"300 K": [0.00088, 0.0088, 0.088, 0.83], "600 K": [0.00067, 0.0067, 0.066, 0.6], "900 K": [0.00056, 0.0056, 0.055, 0.52]}, "c": {"300 K": [0.0066, 0.066, 0.64, 4.6], "600 K": [0.0036, 0.036, 0.35, 2.8], "900 K": [0.0024, 0.023, 0.23, 1.9]}}, "fermi_level_below_the_valence_band_top_eV": {"300 K": [-0.15, -0.09, -0.03, 0.04], "600 K": [-0.36, -0.24, -0.12, 0.01], "900 K": [-0.59, -0.41, -0.23, -0.04]}, "conductivity_mass_in_electron_masses": {"300 K": [4.1, 4.1, 4.2, 4.7], "600 K": [5.8, 5.8, 5.9, 6.7], "900 K": [8.0, 8.0, 8.1, 9.1]}, "seebeck_mass_in_electron_masses": {"300 K": [5.3, 5.3, 5.3, 4.7], "600 K": [3.8, 3.8, 3.8, 3.2], "900 K": [3.0, 3.0, 2.9, 2.6]}, "highest_power_factor_over_relaxation_time_1e10_W_per_m_K2_s": {"300 K": 10, "600 K": 11, "900 K": 9.7}, "doping_at_that_power_factor_per_cm3": {"300 K": 5e+20, "600 K": 6e+20, "900 K": 8e+20}, "seebeck_coefficient_at_that_power_factor_microvolt_per_K": {"300 K": 176, "600 K": 197, "900 K": 199}, "gap_of_these_bands_eV": 2.36}, "structure": {"cell": {"a": 9.818, "b": 6.451, "c": 9.57}, "sites": [["Cs", "4c", 0.1837, 0.25, 0.0406], ["Br", "4c", 0.1206, 0.25, 0.5604], ["Br", "4c", 0.3237, 0.25, 0.3778], ["Br", "4c", 0.4361, 0.25, 0.7593]], "relaxed_in": "r²SCAN+rVV10", "starting_structure": "a calculated one from the Materials Project"}, "ground_state": {"method": "r²SCAN+rVV10", "program": "dft", "energy_above_hull_meV_per_atom": 0, "magnetic_order": "none"}, "notes_on_the_results": {"notes": ["The bands have a gap of 2.36 eV, against a gap of 2.44 eV without spin–orbit coupling.", "Within 0.3 eV of their top, the valence bands have maxima at Γ (one valley), at the zone-boundary point k = (0, 0.5, 0) (one valley, 0.02 eV lower), at Γ (one valley, 0.22 eV lower) and at the zone-boundary point k = (0.5, 0.5, 0) (one valley, 0.24 eV lower). Here k is in the reciprocal axes of the conventional cell. Valleys with a barrier of under 15 meV between them count as one. Where two bands cross, the interpolation can make the crossing look like a valley.", "The sums count the calculated bands' states within 1.2 eV of the band edges, with BoltzTraP2's limit on the Fermi function's argument (fd._FD_XMAX) set to 60. For the second set, our script finds the mean squared velocity at each energy in bins of 0.005 meV, on up to eight randomly shifted k-meshes.", "BoltzTraP2 interpolated the bands from 224 k-points that symmetry leaves distinct, and misses further points near the edges by about 1 meV. The crystal's lattice planes lie up to 9.8 Å apart, so each k-point near a band edge was put on a line of 12 across the zone, at right angles to those planes. As a check, the sums were repeated with lines of half as many, and with a Fourier series that is smoother from one line to the next, each time with other random shifts. That changes the given tables of Seebeck coefficients and conductivities by 2% or less, with a coefficient's size taken as at least 86 μV/K and at most 500."]}, "run_times": {"this_property": ["r²SCAN single point, 2 runs (16 atoms): 16 s (16 k-points) and 19 s (72 k-points) on 4 vCPUs (AMD EPYC).", "r²SCAN single point with band energies, 2 runs (16 atoms, 16 k-points): 8 s (bands at 27 k-points) and 10 s (bands at 55 k-points) on 16 vCPUs (AMD EPYC).", "r²SCAN single point with band energies (16 atoms, 16 k-points, bands at 14 k-points): 25 s on 4 vCPUs (AMD EPYC).", "r²SCAN+SOC single point with band energies, 2 runs (16 atoms, 16 k-points): 29 s (bands at 20 k-points) and 1.7 min (bands at 81 k-points) on 16 vCPUs (Intel Xeon).", "r²SCAN+SOC single point with band energies (16 atoms, 16 k-points, bands at 165 k-points): 3.9 min on 16 vCPUs (Intel Xeon).", "BoltzTraP2, band interpolation and Boltzmann transport, 3 runs (16 atoms, 20 bands): from 12 s (116 irreducible k-points) to 18 s (224 irreducible k-points) on 4 vCPUs (AMD EPYC), summing to 46 s.", "BoltzTraP2, band interpolation and search for valleys (16 atoms, 20 bands, 65 irreducible k-points): 1 s on 4 vCPUs (AMD EPYC).", "Together these used 1.8 vCPU-hours."]}}